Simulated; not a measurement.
{"formula": "Y5PdZn4", "space_group": "P4/mmm", "property": "optical response and colour of a metal", "method": {"name": "r²SCAN", "program": "dft", "known_error": "In our tests on 21 metals, its reflectance near 633 nm missed the measured one by 4 percentage points in the median, but by 19 to 28 in copper, TiN and AuAl₂, and in an earlier test by 38 in VN."}, "notes": ["The spectrum is that of independent particles, without local fields or spin–orbit coupling. The free electrons' damping isn't calculated, but taken as 0.1 eV. The transitions between bands are smeared by 0.1 eV, and their lifetimes, which would smooth peaks and dips, are left out.", "A reflectance is a flat surface's at normal incidence, and the colour is that of its mirror reflection in daylight. They and ε are means over polarisations. The film is free-standing and has that mean ε, and the sunlight is AM1.5G. The sphere is far smaller than the wavelength, and a value for a range is a mean over photon energy.", "The lowest plasmon is taken as the first energy at which ε₁ rises through zero with an ε₂ under 2, or under 5 if that zero is sharp. The strongest peak of energy loss can lie far higher. Over 8 eV ε₁ often grazes zero, so the plasmon can be many eV wide, and another zero could have counted. Its energy hasn't been tested against measurement."], "structure": {"cell": {"a": 3.558, "c": 17.672}, "sites": [["Y", "1a", 0, 0, 0], ["Y", "2g", 0, 0, 0.2019], ["Y", "2g", 0, 0, 0.4035], ["Pd", "1d", 0.5, 0.5, 0.5], ["Zn", "2h", 0.5, 0.5, 0.1018], ["Zn", "2h", 0.5, 0.5, 0.3008]], "relaxed_in": "r²SCAN", "starting_structure": "a calculated one from the Alexandria database"}, "values": {"unscreened_plasma_energy_of_free_electrons_eV": 3.75, "least_unscreened_plasma_energy_over_polarisations_eV": 2.98, "polarisation_of_plasmon_and_onset": "across c", "lowest_plasmon_eV": 12.28, "interband_onset_eV": null, "reflectance_percent": {"450 nm": 45, "550 nm": 46, "633 nm": 49, "650 nm": 50}, "permittivity_at_633_nm": {"ε1": -0.65, "ε2": 14}, "interband_ε2": {"0.5 eV": 36, "0.75 eV": 32, "1 eV": 27, "1.25 eV": 18, "1.5 eV": 17, "2 eV": 14, "3 eV": 11, "5 eV": 5.9}, "plasmonic_quality_−ε1/ε2_at_633_nm": 0.04, "colour_CIELAB": {"L*": 74, "a*": 0, "b*": 2, "C*": 2}, "sunlight_absorbed_by_an_opaque_piece_percent": 46, "daylight_through_a_10_nm_film_percent": 32, "width_of_hyperbolic_range_eV": 0.0, "absorption_of_a_small_sphere_in_water_um2_per_um3": {"400 to 700 nm": 19, "700 to 1350 nm": 7.5}, "mean_interband_ε2_from_800_to_2500_nm": 25}, "ground_state": {"method": "r²SCAN", "program": "dft", "energy_above_hull_meV_per_atom": 2, "magnetic_order": "none"}, "notes_on_the_results": {"notes": ["The free electrons' plasma energy is 3.75 eV (4.1 across c and 3.0 along c). The plasmon is given for light polarised across c, where the crystal conducts best. That polarisation's ε₁ first rises through zero at 1.95 eV, but with an ε₂ of 14 that is too damped to count as a plasmon. The lowest zero that is sharp, or has little loss, is the plasmon at 12.28 eV.", "For light polarised across c, the ε₂ of the transitions between bands is already over 1 at 0.3 eV, the lowest energy that is looked at, so no onset is given. A clear window, in which it stays under 1 just above the plasmon, is looked for only where the plasmon lies under 5 eV.", "At 633 nm, by axis, ε is 0.12 + 14i across c and −2.2 + 16i along c. Depending on the polarisation, it reflects 47% across c and 53% along c, a contrast of 6 points.", "The absorption of a small sphere of it in water has no strong, clear peak between 0.5 and 5 eV, but rises to 89 μm² per μm³ by 5 eV. The sphere's plasmon needs ε₁ near −3.5 and a small ε₂.", "From 1.95 eV to 2.48 eV, ε₁ is negative for one polarisation and positive for another, and that is the widest of several such stretches. But to count as hyperbolic it has to be larger in size than ε₂ in both, and no such range is 0.05 eV wide. Within that stretch it comes nearest at 2.16 eV, where ε is 1.4 + 13i across c and −1.4 + 13i along c."]}, "run_times": {"this_property": ["r²SCAN single point with independent-particle optics (10 atoms, 288 k-points, 158 bands, k·p interpolation between the k-points): 2.0 min on 4 vCPUs (AMD EPYC)."]}}